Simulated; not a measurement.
{"formula": "ZnBeSe2", "space_group": "Cm", "property": "electric field gradients and quadrupole couplings", "method": {"name": "r²SCAN", "program": "dft", "known_error": "In our tests on 74 crystals, 83 quadrupole couplings of various elements lay typically 10% from the measured ones, and within 25% four times in five, though small ones can be far off."}, "notes": ["The gradients are for atoms at rest. Vzz is the tensor's principal value of largest size. A coupling is the size of eQVzz/h, for the isotope's tabulated quadrupole moment Q (Stone, IAEA, INDC(NDS)-0833, 2021). A site's number counts its element's sites in the structure's order.", "The remaining notes are on the crystal's structure and ground state.", "The gap in r²SCAN is typically 20 to 30% too narrow, by our tests."], "caution": "Some of these results are doubtful; see the notes after them.", "values": {"sites": {"Zn1": {"Vzz_1e21_V_per_m2": -0.95, "asymmetry": 0.28, "Vzz_axis": "at 52° to its shortest bond (to Se)", "isotope": "67Zn", "quadrupole_coupling_size_MHz": 2.8, "highest_NQR_line_MHz": 0.828}, "Zn2": {"Vzz_1e21_V_per_m2": -1.34, "asymmetry": 0.19, "Vzz_axis": "at 52° to its shortest bond (to Se)", "isotope": "67Zn", "quadrupole_coupling_size_MHz": 3.96, "highest_NQR_line_MHz": 1.18}, "Be1": {"Vzz_1e21_V_per_m2": -0.049, "asymmetry": 0.75, "isotope": "9Be", "quadrupole_coupling_size_MHz": 0.063, "highest_NQR_line_MHz": 0.034}, "Be2": {"Vzz_1e21_V_per_m2": 0.071, "asymmetry": 0.92, "isotope": "9Be", "quadrupole_coupling_size_MHz": 0.09, "highest_NQR_line_MHz": 0.051}, "Se1": {"Vzz_1e21_V_per_m2": 0.87, "asymmetry": 0.96}, "Se2": {"Vzz_1e21_V_per_m2": 2.79, "asymmetry": 0.56}, "Se3": {"Vzz_1e21_V_per_m2": 1.79, "asymmetry": 0.53}, "Se4": {"Vzz_1e21_V_per_m2": -2.36, "asymmetry": 0.39}}}, "structure": {"cell": {"a": 12.651, "b": 3.815, "c": 6.663, "beta": 99.62}, "sites": [["Zn", "2a", 0, 0, 0], ["Zn", "2a", 0.244, 0, 0.7361], ["Be", "2a", 0.4933, 0, 0.4861], ["Be", "2a", 0.7489, 0, 0.2486], ["Se", "2a", 0.1955, 0, 0.0757], ["Se", "2a", 0.4391, 0, 0.7872], ["Se", "2a", 0.6731, 0, 0.5305], ["Se", "2a", 0.9292, 0, 0.3205]], "relaxed_in": "r²SCAN", "starting_structure": "a calculated one from the Alexandria database"}, "ground_state": {"method": "r²SCAN", "program": "dft", "energy_above_hull_meV_per_atom": 19, "magnetic_order": "none"}, "notes_on_the_results": {"notes": ["Where the asymmetry is near 1, Vzz's sign and axis say little."]}, "run_times": {"this_property": ["r²SCAN single point with electric field gradients (8 atoms, 270 k-points): 21 s on 4 vCPUs (AMD EPYC)."]}}